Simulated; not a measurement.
{"material": "amorphous B₅₈Si₄₂ at 2.351 g/cm³", "family": "covalent amorphous films", "design": {"base": "B", "second": "Si", "second_percent": 42, "third": null, "third_percent": 0, "fourth": null, "fourth_percent": 0, "packing": 99}, "nominal_atomic_percent": {"B": 58.0, "Si": 42.0}, "method": "One cell of this glass, which learned potentials quenched from the melt and DFT then relaxed. One cell's values scatter about the glass's. Springs hindered gas molecules from forming while it was hot, and where there is Si they also hinder any O from bonding to C or H. The density is an input. So fast a quench leaves far more dangling bonds than a real film has, and the composition may really crystallise or unmix. VASP then calculated the cells in r²SCAN+rVV10 at one k-point, without spin. A cell counts as relaxed if no force is over 0.15 eV/Å. A learned potential proposes how the ions follow a strain or a field, and directions in which it slides are pinned. That can leave one cell's modulus a fifth too high. The moduli are Voigt's averages, an upper bound. Neighbours are counted within 0.4 Å of the sum of their covalent radii but not across four-membered rings, and their means are over the atoms other than hydrogen. The mean bond length averages each kind of bond's median, and leaves out bonds to hydrogen. The formation energy is from the elements' crystals and molecules, whose runs had their own cutoff and k-meshes, with no correction. The electrons' responses are plain r²SCAN's. The spectrum is of independent electrons on a finer mesh, with the empty bands raised by HSE06's shift. The index is at 633 nm, from ε∞ in a finite field, with that spectrum's dispersion. A defect's absorption can pull a cell's index below √ε∞.", "check_against_measurements": {"summary": "Against measurements on deposited films, at their measured densities, this method's mean error, and its root-mean-square error in a change, were: Young's modulus 15% high and 31% (9 cases, and 4 with no value); index 31% high and 76% (10 cases, and 7 with no value); dielectric constant κ 4% low and 23% (13 cases, and 1 with no value). Over amorphous materials of all sorts, they were 1% high and 2% for 50 bond lengths, and 1% high and 13% for 53 coordination numbers. The index did no better than predicting no change. No formation energy or thermal conductivity was compared.", "properties": {"Young's modulus": {"bar": "missed, with an error in a change of 31%, against a bar of 22% and 143% for predicting no change", "least_change_taken_as_resolved": "37%"}, "dielectric constant κ": {"bar": "missed, with an error in a change of 23%, against a bar of 15% and 40% for predicting no change", "least_change_taken_as_resolved": "27%"}, "mean bond length": {"bar": "missed, with an error in a change of 2.7% among films, against a bar of 2% and 22% for predicting no change", "least_change_taken_as_resolved": "4%"}, "mean coordination number": {"bar": "missed, with an error in a change of 13% (15% among films), against a bar of 10% and 69% for predicting no change", "least_change_taken_as_resolved": "17%"}}, "failed": {"refractive index": "an error in a change of 76%, against a bar of 3.5% and 18% for predicting no change"}}, "atoms_in_the_cell": {"B": 58, "Si": 42}, "density_g_per_cm3": 2.351, "youngs_modulus_gpa": 165.845, "mean_coordination": 5.08, "mean_bond_length_angstrom": 2.006, "formation_energy_ev_per_atom": 0.281, "pressure_gpa": -3.736, "bulk_modulus_gpa": 102.819, "shear_modulus_gpa": 67.353, "hse06_gap_between_levels_at_gamma_ev": 0.32, "failures": ["It gave no response to a field. Its gap in r²SCAN is under 0.25 eV, which is too narrow for a finite field."], "structure_from_the_learned_potential": {"cubic_cell_side_angstrom": 10.846, "positions_angstrom": {"B": [[6.479, 6.43, 8.236], [10.092, 9.499, 6.583], [7.437, 0.751, 4.272], [1.516, 5.14, 9.347], [4.689, 10.277, 2.274], [10.004, 8.492, 5.086], [2.511, 6.448, 9.406], [6.0, 8.571, 10.45], [9.121, 8.177, 10.461], [7.223, 5.449, 9.518], [8.481, 10.63, 3.091], [10.3, 1.545, 4.641], [8.344, 7.256, 0.907], [8.656, 1.317, 5.579], [9.101, 7.54, 8.853], [7.576, 2.471, 10.028], [6.67, 1.326, 0.094], [7.3, 9.792, 4.249], [8.795, 8.82, 3.871], [6.997, 2.636, 8.351], [6.13, 8.147, 8.724], [1.974, 5.778, 7.815], [5.909, 6.726, 10.022], [7.842, 8.861, 9.319], [8.992, 6.288, 10.208], [5.535, 1.669, 8.157], [10.579, 9.561, 3.682], [7.439, 5.959, 0.276], [6.836, 1.083, 9.196], [1.512, 4.138, 8.086], [10.214, 0.509, 3.139], [8.26, 6.138, 8.301], [3.252, 0.577, 2.34], [4.079, 2.386, 10.758], [3.623, 2.09, 1.51], [6.314, 3.112, 0.317], [8.825, 10.72, 6.746], [7.647, 8.778, 0.324], [0.426, 9.642, 5.369], [5.391, 3.437, 8.356], [5.317, 1.907, 1.003], [6.622, 3.878, 9.574], [10.329, 0.674, 9.056], [10.496, 0.412, 6.144], [4.851, 3.794, 9.995], [0.11, 1.276, 7.573], [4.133, 2.388, 9.054], [4.873, 1.207, 2.468], [6.569, 7.406, 0.784], [1.305, 6.902, 6.741], [5.834, 0.241, 1.219], [7.349, 10.813, 5.794], [0.449, 0.4, 10.43], [4.858, 9.755, 0.35], [8.876, 1.516, 3.689], [7.629, 7.759, 7.828], [0.461, 0.187, 4.438], [1.235, 0.677, 8.885]], "Si": [[2.714, 3.798, 4.755], [10.569, 6.579, 5.571], [4.733, 9.188, 7.541], [0.885, 8.766, 2.16], [2.007, 8.777, 6.194], [5.503, 0.409, 6.637], [1.091, 6.455, 1.875], [2.333, 0.687, 4.087], [10.479, 5.286, 3.5], [8.054, 2.976, 6.617], [9.163, 1.344, 10.648], [8.156, 8.849, 6.048], [3.279, 5.804, 6.156], [4.128, 8.119, 5.497], [5.443, 9.008, 3.68], [2.504, 9.939, 8.258], [4.889, 0.589, 9.944], [10.79, 3.32, 7.216], [7.864, 10.561, 1.186], [5.336, 5.047, 7.12], [2.83, 3.743, 2.372], [2.32, 2.287, 8.077], [9.184, 5.08, 6.893], [6.846, 5.523, 3.488], [0.389, 3.355, 4.922], [3.457, 1.733, 5.793], [3.424, 5.917, 1.732], [8.355, 10.702, 8.689], [0.072, 5.404, 10.773], [5.719, 1.85, 4.227], [9.119, 3.293, 2.525], [4.141, 5.694, 10.347], [8.646, 6.998, 2.903], [0.512, 3.611, 1.499], [5.429, 7.041, 2.446], [1.755, 8.28, 9.623], [2.93, 9.79, 1.213], [7.282, 4.384, 1.52], [6.382, 4.021, 5.233], [10.821, 8.149, 7.948], [0.024, 9.227, 0.04], [0.095, 1.306, 1.376]]}}, "structure_relaxed_by_dft": {"cubic_cell_side_angstrom": 10.846, "positions_angstrom": {"B": [[6.526, 6.418, 8.169], [10.112, 9.534, 6.671], [7.502, 0.674, 4.225], [1.765, 5.132, 9.458], [4.735, 10.256, 2.15], [10.082, 8.475, 5.179], [2.383, 6.613, 9.578], [6.025, 8.542, 10.426], [9.122, 8.176, 10.456], [7.209, 5.426, 9.479], [8.632, 10.471, 3.145], [10.296, 1.567, 4.66], [8.345, 7.182, 0.927], [8.676, 1.31, 5.542], [9.167, 7.498, 8.868], [7.375, 2.342, 10.0], [6.106, 1.345, 10.733], [7.352, 9.73, 4.224], [8.829, 8.683, 3.973], [6.904, 2.591, 8.271], [6.178, 8.185, 8.696], [1.893, 5.826, 7.926], [5.884, 6.749, 9.952], [7.837, 8.85, 9.342], [9.067, 6.3, 10.201], [5.411, 1.669, 8.017], [10.569, 9.556, 3.758], [7.517, 5.862, 0.226], [6.684, 1.025, 9.072], [1.63, 4.197, 8.154], [10.274, 0.44, 3.182], [8.278, 6.15, 8.226], [3.28, 0.557, 2.355], [4.431, 2.293, 10.767], [3.734, 2.092, 1.569], [6.105, 3.124, 0.167], [8.809, 10.691, 6.758], [7.666, 8.703, 0.381], [0.455, 9.691, 5.466], [5.303, 3.456, 8.28], [5.447, 2.019, 1.295], [6.587, 3.859, 9.464], [10.136, 0.783, 9.089], [10.476, 0.463, 6.18], [4.776, 3.809, 9.925], [0.046, 1.373, 7.601], [4.078, 2.393, 9.013], [4.893, 1.161, 2.586], [6.596, 7.35, 0.753], [1.415, 7.007, 6.838], [5.976, 0.296, 1.302], [7.401, 10.81, 5.782], [0.244, 0.544, 10.468], [4.925, 9.787, 0.326], [8.922, 1.435, 3.641], [7.655, 7.735, 7.79], [0.485, 0.218, 4.51], [1.045, 0.799, 8.952]], "Si": [[2.698, 3.778, 4.763], [10.695, 6.574, 5.639], [4.805, 9.151, 7.404], [0.855, 8.852, 2.181], [2.082, 8.874, 6.28], [5.423, 0.447, 6.437], [1.219, 6.556, 1.915], [2.357, 0.654, 4.124], [10.671, 5.479, 3.551], [7.974, 3.014, 6.526], [8.99, 1.317, 0.01], [8.196, 8.832, 6.047], [3.198, 5.824, 6.107], [4.106, 8.122, 5.377], [5.484, 8.983, 3.604], [2.601, 10.101, 8.316], [4.613, 0.435, 9.573], [0.002, 3.463, 7.296], [7.877, 10.455, 1.289], [5.283, 5.082, 7.055], [2.886, 3.741, 2.384], [2.245, 2.29, 8.144], [9.215, 5.028, 6.888], [6.888, 5.405, 3.453], [0.35, 3.407, 4.94], [3.244, 1.763, 5.925], [3.493, 5.913, 1.745], [8.257, 10.703, 8.67], [0.199, 5.465, 10.837], [5.76, 1.73, 4.279], [9.059, 2.819, 2.072], [4.102, 5.703, 10.335], [8.749, 6.858, 2.928], [0.503, 3.713, 1.663], [5.504, 6.972, 2.441], [1.86, 8.522, 9.793], [2.945, 9.772, 1.159], [7.271, 4.278, 1.479], [6.286, 3.946, 5.178], [0.037, 8.2, 8.036], [10.788, 9.299, 0.084], [0.204, 1.335, 1.473]]}}, "run_times": ["melt and quenches on learned NEPs in LAMMPS, and an anneal on PET-MAD-S 1.6, 6 runs (100 atoms): 4,937 to 6,107 s each on 4 vCPUs (AMD EPYC).", "r²SCAN+rVV10 relaxation in VASP, 6 runs (100 atoms): 216 to 1,546 s each on 16 vCPUs (AMD EPYC, Intel Xeon).", "r²SCAN response to a field in VASP, with no result, 2 runs: 35 to 40 s each on 16 vCPUs (AMD EPYC).", "r²SCAN+rVV10 elastic constants in VASP, with no result: 256 s on 16 vCPUs (AMD EPYC).", "HSE06 levels in VASP, 4 runs (100 atoms): 44 to 60 s each on 16 vCPUs (AMD EPYC, Intel Xeon).", "r²SCAN optical spectrum in VASP, 4 runs (100 atoms): 162 to 674 s each on 16 vCPUs (AMD EPYC, Intel Xeon).", "r²SCAN response to a field in VASP, 2 runs (100 atoms): 1,306 to 1,549 s each on 16 vCPUs (AMD EPYC).", "r²SCAN+rVV10 force constants in VASP (100 atoms): 462 s on 16 vCPUs (Intel Xeon).", "r²SCAN+rVV10 elastic constants in VASP, 5 runs (100 atoms): 404 to 1,153 s each on 16 vCPUs (AMD EPYC, Intel Xeon).", "a step, with no result: 4,400 s on 16 vCPUs (AMD EPYC)."]}